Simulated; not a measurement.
{"case": "As in place of Si at the interface of PdSi(001) on Si(111)", "method": "The results below are calculated by density functional theory, and not measured. Each follows the name of its functional. The learned potential PET-MAD relaxed 263 starting structures. From its lowest, undistorted sites and displacements of the best, r²SCAN in our DFT code (PAW, 500 eV, Gaussian smearing of 0.1 eV) relaxed 29 to 0.02 eV/Å on a shifted 3×2 k-mesh, and gave the listed sites' values on 6×4. The slab has a dipole correction. Its two ends are held, at the distance that PET-MAD's relaxation or else the clean cell gave, unless r²SCAN's stress across it was over 0.3 GPa and so reset that. HSE06, also in our DFT code, ran on the whole cell at r²SCAN's structures. Its value is its difference from r²SCAN on 3×2, added to r²SCAN's. Taking that on 2×1 instead moves the energies and shifts that are given by up to 0.03 eV. For 5 of HSE06's sites our DFT code warned that a state with a gap or unpaired electrons might lie lower, which wasn't pursued. Band edges are the bulk crystal's in the same functional, placed in the cell by the potential at its atoms. For the lower density, only each region's lowest site, and any undistorted rival of a distorted one, were relaxed again by r²SCAN in a wider cell, with spin where they had it and values on 3×3. The meshes leave a change of under about 0.03 eV between the densities unresolved. A site has spin only where a moment is given. Nothing has spin–orbit coupling.", "check_against_measurements": "This method failed its check against measurements: r²SCAN missed 14 segregation and partition energies at silicides and germanides by 0.46 eV (root mean square), against 0.28 eV for guessing zero, though nearly all of those rest on one study each and about half weren't at equilibrium. Its shifts at the lowest site missed 22 measured changes in the effective barrier, mostly at unknown densities of dopant, by 0.26 eV, against 0.29 eV for guessing no change, and had the right sign for only 11 of the 15 that were 0.1 eV or more. No measurement tested the segregation energy from the semiconductor's interior, which site is lowest, the barriers themselves, or any value in HSE06 or at the lower density.", "numerical_checks": "In 24 cases at contacts, r²SCAN single points in VASP came within 0.08 eV of our DFT code's for one segregation energy each and any shift, and a finer k-mesh moved those by up to 0.04 eV. A longer search found no lower site for that energy but for a form of Se in Si that only a dense sheet can take. A slab thinner by a fifth moved four dopants' energies at one contact by up to 0.07 eV from the semiconductor's interior and 0.13 eV from the metal's.", "limits": "This is one ordered interface at 0 K, with one dopant atom in each cell. It has no steps, dislocations, vacancies, clusters or second phases, which can dominate a real sample, and nothing tests whether so much of the dopant would dissolve.", "interface": "Calculated figures here are r²SCAN's, unless another method is named. PdSi (MnP type, space group Pnma, with a = 5.58, b = 3.45 and c = 6.13 Å before straining) is laid with its (001) face on Si(111), and its [1 0 0] direction along the semiconductor's [1 −1 0]. The semiconductor has r²SCAN's own lattice, and the contact is strained to fit it, by +3.5% along that direction and −3.4% across it. This orientation was picked because it fits a small cell, and needn't be the one in which a real film grows. The Si ends in a plane of 6 Si. The next plane has 6 Si, and the one over it 4 Pd. At the interface, 2 Si lie off the contact's own sites, and are counted with it. The bonds from the semiconductor to the contact, up to 1.2 times the sum of the covalent radii, are 6 Si–Si of 2.33 to 2.38 Å. The slab has 29 Å of the semiconductor under 16 Å of the contact. The contact's far face is held on the strained crystal's sites, and is bare. Hydrogen closes every bond of the semiconductor's far face. The learned potential PET-MAD searched over where each crystal ends and how the two lie, with single atoms of Pd and Si added or removed, and r²SCAN relaxed 9 of its lowest structures. The lowest of those was taken. Short anneals with that potential then found no lower arrangement of the same atoms. The search may have missed a lower structure, and kept only abrupt ones, so any mixing or further reaction of the two crystals is left out. The structure wasn't compared with a measured one.", "definitions": "The segregation energy is that of the cell with As on the lowest site found at the interface, less that with it on the lowest found in one side's interior, both in place of Si. It is negative where the dopant prefers the interface, which reaches from about 4.6 Å under the boundary to 4.0 Å over it. The boundary is the height at which Si, below, meets PdSi. The energies in sites count from that lowest site at the interface. Every cell is neutral and has one dopant, so in an interior too the dopants form a sheet. Its carriers can pass to the other side, 1 to 2 nm away, so that reference isn't a bulk crystal's at a set Fermi level. The shift is the doped cell's barrier for electrons less the clean cell's, from the electrostatic potential at the deep atoms of each side, so that it includes any band bending in the first 1 to 2 nm. The barrier for holes changes by as much the other way. A barrier lies between the Fermi level and a band edge of bulk Si, and is negative where the Fermi level is in that band. As was also tried in place of Pd or as an interstitial, with DFT only where the potential put that near the lowest. Sites that replace different atoms are compared at the chemical potentials that the crystals Si and PdSi set.", "warnings": ["Some of these results are doubtful; see the notes after them."], "dopant_density_in_1e14_per_cm2": 1.3, "segregation_energy_eV": {"from the interior of Si": {"r2SCAN": -0.62, "HSE06": -0.64}, "from the interior of PdSi": {"r2SCAN": -0.76, "HSE06": -0.72}}, "electron_barrier_shift_eV": {"r2SCAN": 0.04, "HSE06": 0.05}, "lowest_site_at_the_interface": {"relaxed_in": "r2SCAN", "place": "the first atomic layer of PdSi", "sort": "in place of Si", "height_over_the_boundary_A": 0.8, "neighbours": "2 Si at 2.32 to 2.49 Å and 2 Pd at 2.52 to 2.53 Å", "replaces_atom": 107, "moved_off_that_site_A": 0.5}, "partition_energy_eV": {"inside PdSi less inside Si": {"r2SCAN": 0.14, "HSE06": 0.08}}, "barriers_eV": {"r2SCAN": {"clean": {"for electrons": 0.53, "for holes": 0.25}, "doped": {"for electrons": 0.57, "for holes": 0.21}}, "HSE06": {"clean": {"for electrons": 0.71, "for holes": 0.44}, "doped": {"for electrons": 0.76, "for holes": 0.39}}}, "at_a_lower_density_in_r2SCAN": {"dopant_density_in_1e14_per_cm2": 0.65, "segregation_energy_eV": {"from the interior of Si": -0.57, "from the interior of PdSi": -0.81}, "electron_barrier_shift_eV": 0.01, "neighbours_at_the_interface": "2 Si at 2.31 to 2.47 Å and 2 Pd at 2.52 Å"}, "sites": [{"relaxed_in": "r2SCAN", "place": "the interior of Si", "sort": "in place of Si", "height_over_the_boundary_A": -14.5, "neighbours": "4 Si at 2.43 Å", "replaces_atom": 52, "counts_as_the_interface": false, "energy_eV": {"r2SCAN": 0.62, "HSE06": 0.64}, "raises_the_upper_ends_levels_against_the_lowers_by_eV": {"r2SCAN": 0.57}}, {"relaxed_in": "r2SCAN", "place": "the sixth atomic layer of Si", "sort": "in place of Si", "height_over_the_boundary_A": -8.2, "neighbours": "4 Si at 2.42 to 2.43 Å", "replaces_atom": 83, "counts_as_the_interface": false, "energy_eV": {"r2SCAN": 0.51}, "raises_the_upper_ends_levels_against_the_lowers_by_eV": {"r2SCAN": 0.53}}, {"relaxed_in": "r2SCAN", "place": "the third atomic layer of Si", "sort": "in place of Si", "height_over_the_boundary_A": -4.3, "neighbours": "4 Si at 2.40 to 2.42 Å", "replaces_atom": 109, "counts_as_the_interface": true, "energy_eV": {"r2SCAN": 0.31, "HSE06": 0.23}, "electron_barrier_shift_eV": {"r2SCAN": -0.52, "HSE06": -0.68}}, {"relaxed_in": "r2SCAN", "place": "the second atomic layer of Si", "sort": "in place of Si", "height_over_the_boundary_A": -2.0, "neighbours": "4 Si at 2.38 to 2.43 Å", "replaces_atom": 110, "counts_as_the_interface": true, "energy_eV": {"r2SCAN": 0.12}, "electron_barrier_shift_eV": {"r2SCAN": -0.39}}, {"relaxed_in": "r2SCAN", "place": "the first atomic layer of Si", "sort": "in place of Si", "height_over_the_boundary_A": -1.2, "neighbours": "4 Si at 2.39 to 2.43 Å", "replaces_atom": 121, "counts_as_the_interface": true, "energy_eV": {"r2SCAN": 0.11, "HSE06": 0.03}, "electron_barrier_shift_eV": {"r2SCAN": -0.31, "HSE06": -0.35}}, {"relaxed_in": "r2SCAN", "place": "the first atomic layer of Si", "sort": "in place of Si", "height_over_the_boundary_A": -1.1, "neighbours": "4 Si at 2.41 to 2.46 Å", "replaces_atom": 111, "counts_as_the_interface": true, "energy_eV": {"r2SCAN": 0.11}, "electron_barrier_shift_eV": {"r2SCAN": -0.3}}, {"relaxed_in": "r2SCAN", "place": "the first atomic layer of PdSi", "sort": "in place of Si", "height_over_the_boundary_A": 0.8, "neighbours": "2 Si at 2.32 to 2.49 Å and 2 Pd at 2.52 to 2.53 Å", "replaces_atom": 107, "moved_off_that_site_A": 0.5, "counts_as_the_interface": true, "energy_eV": {"r2SCAN": 0.0, "HSE06": 0.0}, "electron_barrier_shift_eV": {"r2SCAN": 0.04, "HSE06": 0.05}}, {"relaxed_in": "r2SCAN", "place": "the interior of PdSi", "sort": "in place of Si", "height_over_the_boundary_A": 7.4, "neighbours": "6 Pd at 2.51 to 2.71 Å", "replaces_atom": 140, "counts_as_the_interface": false, "energy_eV": {"r2SCAN": 0.76, "HSE06": 0.72}}, {"relaxed_in": "r2SCAN", "place": "the interior of PdSi", "sort": "in place of Si", "height_over_the_boundary_A": 9.6, "neighbours": "6 Pd at 2.54 to 2.68 Å", "replaces_atom": 182, "counts_as_the_interface": false, "energy_eV": {"r2SCAN": 0.78}}], "change_in_an_electrons_potential_energy": {"about": "In r²SCAN, with the dopant on that lowest site: the median over the other atoms in slices of 4 Å, against the deep atoms of Si.", "height_over_the_boundary_A": [-30, -27, -23, -18, -14, -10, -6, -2, 2, 6, 10, 14, 17], "eV": [0.0, 0.0, 0.0, 0.0, 0.0, 0.0, 0.0, -0.02, 0.04, -0.02, -0.04, -0.04, -0.03]}, "structures": {"about": "Cartesian positions in Å, both relaxed in r²SCAN. The doped one has the lowest site at the interface, and began from PET-MAD's relaxed structure. Atoms count from 1.", "cell": [[0.0, 6.6678, 0.0], [-11.5489, 0.0, 0.0], [0.0, 0.0, 61.3548]], "boundary_z": 38.18, "held_atoms": [1, 2, 8, 9, 15, 16, 22, 23, 29, 30, 36, 37, 43, 44, 45, 46, 47, 48, 172, 173, 174, 176, 184, 185, 186, 188, 196, 197, 198, 200, 208, 209, 210, 212], "clean": ["Si -1.926 3.334 7.995", "Si -0.001 4.445 8.755", "Si -0.001 4.446 11.110", "Si -9.625 5.558 11.898", "Si -9.625 5.559 14.256", "Si -7.700 0.002 15.043", "Si -7.700 0.003 17.402", "Si -3.851 0.000 7.995", "Si -1.926 1.111 8.755", "Si -1.926 1.113 11.111", "Si -0.001 2.224 11.898", "Si -0.001 2.225 14.256", "Si -9.625 3.336 15.043", "Si -9.625 3.337 17.401", "Si -9.625 3.334 7.995", "Si -7.700 4.445 8.755", "Si -7.700 4.446 11.110", "Si -5.775 5.557 11.898", "Si -5.775 5.559 14.256", "Si -3.851 0.002 15.043", "Si -3.850 0.003 17.401", "Si -0.001 0.000 7.995", "Si -9.625 1.111 8.755", "Si -9.625 1.113 11.110", "Si -7.700 2.224 11.898", "Si -7.700 2.225 14.256", "Si -5.775 3.336 15.043", "Si -5.775 3.337 17.402", "Si -5.776 3.334 7.995", "Si -3.851 4.445 8.755", "Si -3.851 4.446 11.110", "Si -1.926 5.557 11.898", "Si -1.926 5.559 14.256", "Si -0.001 0.002 15.043", "Si -0.001 0.003 17.402", "Si -7.700 0.000 7.995", "Si -5.776 1.111 8.755", "Si -5.775 1.112 11.111", "Si -3.851 2.224 11.898", "Si -3.851 2.225 14.256", "Si -1.926 3.336 15.043", "Si -1.926 3.337 17.402", "H -1.926 3.334 6.500", "H -3.851 -0.001 6.500", "H -9.625 3.334 6.500", "H -0.001 -0.001 6.500", "H -5.776 3.333 6.500", "H -7.700 -0.001 6.500", "Si -5.775 1.114 18.189", "Si -5.775 1.115 20.547", "Si -3.851 2.227 21.334", "Si -3.851 2.229 23.693", "Si -1.926 3.339 24.480", "Si -1.926 3.341 26.839", "Si -11.547 4.447 27.627", "Si -11.545 4.444 29.986", "Si -9.631 5.577 30.769", "Si -7.700 4.448 18.189", "Si -7.700 4.450 20.547", "Si -5.775 5.560 21.335", "Si -5.775 5.561 23.694", "Si -3.850 0.006 24.477", "Si -3.849 0.007 26.834", "Si -1.927 1.119 27.628", "Si -1.930 1.121 29.988", "Si -0.003 2.219 30.784", "Si -1.926 1.114 18.189", "Si -1.926 1.116 20.547", "Si -0.001 2.226 21.335", "Si -0.001 2.227 23.694", "Si -9.624 3.340 24.477", "Si -9.623 3.341 26.834", "Si -7.702 4.453 27.628", "Si -7.704 4.455 29.988", "Si -5.778 5.553 30.784", "Si -3.851 4.448 18.188", "Si -3.850 4.450 20.547", "Si -1.925 5.560 21.334", "Si -1.925 5.562 23.692", "Si -0.002 0.004 24.483", "Si -0.002 6.673 26.843", "Si -9.625 1.120 27.622", "Si -9.625 1.124 29.979", "Si -7.691 2.227 30.759", "Si -9.625 1.114 18.188", "Si -9.625 1.116 20.547", "Si -7.700 2.227 21.334", "Si -7.699 2.228 23.692", "Si -5.776 3.338 24.483", "Si -5.776 3.339 26.843", "Si -3.851 4.454 27.622", "Si -3.851 4.458 29.979", "Si -1.917 5.561 30.759", "Si -0.001 4.448 18.189", "Si -0.001 4.449 20.547", "Si -9.625 5.561 21.334", "Si -9.625 5.563 23.693", "Si -7.700 0.005 24.480", "Si -7.700 0.007 26.839", "Si -5.773 1.113 27.627", "Si -5.770 1.110 29.986", "Si -3.856 2.243 30.769", "Si -9.635 5.587 33.127", "Si -7.700 0.013 33.917", "Si -7.686 6.671 36.282", "Si -5.719 1.027 37.101", "Si -5.433 0.413 39.387", "Si -0.005 2.212 33.150", "Si -9.611 3.353 33.843", "Si -9.598 3.362 36.170", "Si -7.735 4.469 37.114", "Si -8.080 4.982 39.400", "Si -5.780 5.546 33.150", "Si -3.837 0.019 33.843", "Si -3.824 0.028 36.170", "Si -1.961 1.135 37.114", "Si -2.306 1.648 39.400", "Si -7.686 2.226 33.112", "Si -5.791 3.323 33.984", "Si -5.789 3.310 36.386", "Si -3.845 4.499 36.980", "Si -4.143 4.900 39.253", "Si -1.912 5.560 33.112", "Si -0.016 6.657 33.984", "Si -0.014 6.643 36.386", "Si -9.620 1.165 36.980", "Si -9.918 1.566 39.253", "Si -3.861 2.253 33.127", "Si -1.925 3.347 33.917", "Si -1.911 3.337 36.282", "Si -11.493 4.361 37.101", "Si -11.207 3.747 39.387", "Pd -4.480 2.566 40.236", "Pd -1.830 0.810 43.236", "Pd -0.409 4.994 43.992", "Pd -3.297 6.633 40.865", "Si -4.213 1.601 42.523", "Si -0.886 5.898 41.494", "Si -2.752 5.779 44.770", "Si -2.339 1.685 45.599", "Pd -1.970 4.006 40.276", "Pd -10.531 2.555 43.311", "Pd -9.050 6.651 44.061", "Pd -0.342 1.663 40.860", "Si -1.318 3.245 42.532", "Si -9.581 0.917 41.841", "Si -11.443 0.759 44.762", "Si -11.026 3.394 45.608", "Pd -7.744 0.672 40.276", "Pd -4.756 5.889 43.311", "Pd -3.275 3.317 44.061", "Pd -6.117 4.997 40.860", "Si -7.093 6.579 42.532", "Si -3.806 4.251 41.841", "Si -5.669 4.093 44.762", "Si -5.251 0.060 45.608", "Pd -10.255 5.900 40.236", "Pd -7.604 4.144 43.236", "Pd -6.183 1.660 43.992", "Pd -9.071 3.299 40.865", "Si -9.988 4.935 42.524", "Si -6.660 2.564 41.494", "Si -8.527 2.445 44.770", "Si -8.113 5.019 45.599", "Pd -4.717 2.479 46.387", "Pd -1.850 0.833 49.458", "Pd -0.391 4.988 50.163", "Pd -3.285 6.643 47.084", "Si -4.209 1.606 48.684", "Si -0.909 5.883 47.860", "Si -2.754 5.746 50.933", "Pd -4.707 2.471 52.541", "Pd -3.263 6.639 53.249", "Si -4.197 1.589 54.855", "Si -2.345 1.709 51.794", "Si -0.895 5.871 54.020", "Pd -1.832 4.146 46.391", "Pd -10.503 2.495 49.464", "Pd -9.053 6.657 50.174", "Pd -0.382 1.648 47.083", "Si -1.323 3.267 48.684", "Si -9.568 0.873 47.870", "Si -11.417 0.745 50.932", "Pd -1.819 4.138 52.541", "Pd -0.376 1.638 53.249", "Si -1.310 3.256 54.855", "Si -11.009 3.379 51.796", "Si -9.556 0.870 54.020", "Pd -7.606 0.812 46.391", "Pd -4.729 5.829 49.464", "Pd -3.278 3.323 50.174", "Pd -6.156 4.982 47.083", "Si -7.097 6.600 48.684", "Si -3.794 4.207 47.870", "Si -5.643 4.079 50.932", "Pd -7.594 0.804 52.541", "Pd -6.150 4.972 53.249", "Si -7.085 6.590 54.855", "Si -5.234 0.045 51.796", "Si -3.782 4.204 54.020", "Pd -10.492 5.813 46.387", "Pd -7.624 4.167 49.458", "Pd -6.165 1.654 50.163", "Pd -9.059 3.309 47.084", "Si -9.983 4.940 48.684", "Si -6.683 2.549 47.860", "Si -8.528 2.413 50.933", "Pd -10.481 5.805 52.541", "Pd -9.037 3.305 53.249", "Si -9.972 4.923 54.855", "Si -8.119 5.043 51.794", "Si -6.669 2.537 54.020"], "doped": ["Si -1.926 3.334 7.942", "Si -0.001 4.445 8.702", "Si -0.010 4.460 11.056", "Si -9.635 5.573 11.842", "Si -9.642 5.585 14.198", "Si -7.718 0.030 14.984", "Si -7.725 0.042 17.340", "Si -3.851 0.000 7.942", "Si -1.926 1.111 8.702", "Si -1.934 1.126 11.056", "Si -0.011 2.239 11.842", "Si -0.018 2.251 14.199", "Si -9.643 3.364 14.984", "Si -9.650 3.376 17.341", "Si -9.625 3.334 7.942", "Si -7.700 4.445 8.702", "Si -7.709 4.460 11.056", "Si -5.785 5.573 11.842", "Si -5.792 5.585 14.198", "Si -3.868 0.030 14.984", "Si -3.875 0.042 17.340", "Si -0.001 0.000 7.942", "Si -9.625 1.111 8.702", "Si -9.634 1.126 11.056", "Si -7.710 2.239 11.842", "Si -7.717 2.251 14.199", "Si -5.793 3.364 14.984", "Si -5.800 3.377 17.341", "Si -5.775 3.334 7.942", "Si -3.851 4.445 8.702", "Si -3.859 4.460 11.056", "Si -1.935 5.573 11.842", "Si -1.942 5.585 14.198", "Si -0.019 0.030 14.984", "Si -0.026 0.042 17.341", "Si -7.700 0.000 7.942", "Si -5.775 1.111 8.702", "Si -5.784 1.126 11.056", "Si -3.860 2.239 11.842", "Si -3.867 2.251 14.199", "Si -1.943 3.364 14.984", "Si -1.951 3.376 17.341", "H -1.926 3.334 6.447", "H -3.851 -0.001 6.447", "H -9.625 3.334 6.447", "H -0.001 -0.001 6.447", "H -5.776 3.333 6.447", "H -7.700 -0.001 6.447", "Si -5.801 1.155 18.125", "Si -5.808 1.167 20.482", "Si -3.885 2.280 21.267", "Si -3.893 2.293 23.624", "Si -1.968 3.403 24.408", "Si -1.976 3.413 26.764", "Si -11.600 4.519 27.549", "Si -11.607 4.522 29.905", "Si -9.701 5.660 30.681", "Si -7.726 4.489 18.127", "Si -7.733 4.502 20.484", "Si -5.810 5.615 21.270", "Si -5.817 5.628 23.628", "Si -3.891 0.073 24.411", "Si -3.897 0.086 26.768", "Si -1.975 1.197 27.563", "Si -1.982 1.207 29.924", "Si -0.066 2.310 30.737", "Si -1.952 1.155 18.126", "Si -1.959 1.167 20.483", "Si -0.035 2.279 21.269", "Si -0.042 2.290 23.625", "Si -9.667 3.405 24.406", "Si -9.673 3.416 26.761", "Si -7.754 4.533 27.551", "Si -7.764 4.548 29.907", "Si -5.833 5.656 30.678", "Si -3.876 4.489 18.127", "Si -3.884 4.502 20.484", "Si -1.959 5.614 21.269", "Si -1.966 5.626 23.627", "Si -0.043 0.070 24.417", "Si -0.051 6.748 26.776", "Si -9.678 1.201 27.558", "Si -9.688 1.216 29.917", "Si -7.752 2.325 30.687", "Si -9.651 1.155 18.126", "Si -9.658 1.168 20.482", "Si -7.734 2.280 21.267", "Si -7.740 2.293 23.624", "Si -5.818 3.407 24.411", "Si -5.825 3.421 26.768", "Si -3.898 4.532 27.548", "Si -3.902 4.546 29.903", "Si -1.969 5.645 30.688", "Si -0.027 4.489 18.127", "Si -0.033 4.501 20.484", "Si -9.659 5.615 21.270", "Si -9.666 5.628 23.627", "Si -7.743 0.074 24.415", "Si -7.750 0.088 26.773", "Si -5.821 1.200 27.552", "Si -5.825 1.215 29.909", "Si -3.905 2.335 30.705", "Si -9.723 5.675 33.031", "Si -7.789 0.103 33.779", "Si -7.801 6.774 36.120", "Si -5.838 1.225 36.726", "As -5.641 0.724 38.987", "Si -0.078 2.313 33.115", "Si -9.680 3.457 33.793", "Si -9.666 3.475 36.129", "Si -7.789 4.600 37.036", "Si -8.047 5.010 39.366", "Si -5.840 5.673 33.028", "Si -3.886 0.111 33.756", "Si -3.883 0.126 36.081", "Si -2.043 1.241 37.075", "Si -2.355 1.653 39.396", "Si -7.753 2.339 33.040", "Si -5.844 3.468 33.857", "Si -5.845 3.516 36.232", "Si -3.930 4.640 37.042", "Si -4.380 5.263 39.296", "Si -1.965 5.650 33.040", "Si -0.082 6.751 33.933", "Si -0.092 6.744 36.345", "Si -9.689 1.267 36.917", "Si -9.895 1.583 39.217", "Si -3.910 2.357 33.066", "Si -1.994 3.458 33.903", "Si -1.996 3.465 36.293", "Si -11.553 4.463 37.098", "Si -11.168 3.693 39.359", "Pd -4.472 2.551 40.295", "Pd -1.770 0.808 43.302", "Pd -0.384 4.960 43.979", "Pd -3.084 6.583 40.952", "Si -4.162 1.552 42.510", "Si -0.817 5.849 41.530", "Si -2.732 5.761 44.769", "Si -2.323 1.691 45.599", "Pd -1.902 3.966 40.263", "Pd -10.502 2.534 43.306", "Pd -9.028 6.612 44.050", "Pd -0.346 1.590 40.871", "Si -1.298 3.226 42.499", "Si -9.609 0.887 41.821", "Si -11.395 0.752 44.790", "Si -11.007 3.365 45.617", "Pd -7.785 0.655 40.316", "Pd -4.721 5.846 43.302", "Pd -3.262 3.311 44.019", "Pd -6.190 4.812 40.946", "Si -7.068 6.506 42.531", "Si -3.799 4.285 41.743", "Si -5.639 4.058 44.759", "Si -5.226 0.032 45.611", "Pd -10.242 5.865 40.187", "Pd -7.627 4.073 43.311", "Pd -6.165 1.618 44.004", "Pd -9.005 3.314 40.855", "Si -9.964 4.910 42.505", "Si -6.655 2.484 41.568", "Si -8.530 2.382 44.798", "Si -8.110 4.990 45.616", "Pd -4.686 2.458 46.382", "Pd -1.840 0.825 49.465", "Pd -0.387 4.979 50.165", "Pd -3.256 6.631 47.088", "Si -4.193 1.594 48.687", "Si -0.897 5.867 47.862", "Si -2.750 5.745 50.936", "Pd -4.706 2.471 52.541", "Pd -3.263 6.639 53.249", "Si -4.197 1.589 54.855", "Si -2.344 1.707 51.795", "Si -0.895 5.871 54.020", "Pd -1.815 4.130 46.376", "Pd -10.498 2.483 49.472", "Pd -9.045 6.645 50.178", "Pd -0.373 1.625 47.103", "Si -1.313 3.259 48.686", "Si -9.558 0.850 47.880", "Si -11.412 0.739 50.937", "Pd -1.819 4.138 52.541", "Pd -0.376 1.638 53.249", "Si -1.310 3.256 54.855", "Si -11.007 3.376 51.799", "Si -9.556 0.870 54.020", "Pd -7.595 0.775 46.403", "Pd -4.719 5.821 49.459", "Pd -3.270 3.320 50.173", "Pd -6.147 4.959 47.080", "Si -7.085 6.578 48.693", "Si -3.779 4.197 47.865", "Si -5.635 4.075 50.932", "Pd -7.594 0.804 52.541", "Pd -6.150 4.972 53.249", "Si -7.084 6.590 54.855", "Si -5.231 0.042 51.794", "Si -3.782 4.204 54.020", "Pd -10.475 5.784 46.387", "Pd -7.610 4.148 49.459", "Pd -6.156 1.646 50.162", "Pd -9.043 3.284 47.105", "Si -9.975 4.921 48.695", "Si -6.665 2.529 47.855", "Si -8.521 2.404 50.934", "Pd -10.481 5.805 52.541", "Pd -9.037 3.305 53.249", "Si -9.972 4.923 54.855", "Si -8.114 5.036 51.793", "Si -6.669 2.537 54.020"]}, "notes_on_the_results": {"warnings": ["On some of the other sites r²SCAN's Fermi level reaches a band edge, which limits their shifts.", "In r²SCAN a site about halfway to the interior of Si differs from the like site there by −0.11 eV, so that reference depends on its depth or its neighbours."]}, "run_times": ["r²SCAN relaxation in our DFT code, 31 runs (212 to 213 atoms): 257 to 818 s each on 16 vCPUs (AMD EPYC, Intel Xeon).", "search of the dopant's sites with the learned potential PET-MAD (212 atoms): 818 s on 16 vCPUs (AMD EPYC).", "r²SCAN single point in our DFT code, 26 runs (2 to 212 atoms): 3 to 1,965 s each on 16 vCPUs (AMD EPYC).", "HSE06 single point in our DFT code, 6 runs (212 atoms): 368 to 414 s each on 32 vCPUs (AMD EPYC).", "HSE06 single point in our DFT code, 6 runs (212 atoms): 192 to 264 s each on 16 vCPUs (AMD EPYC).", "r²SCAN relaxation in our DFT code, 5 runs (424 atoms): 631 to 858 s each on 32 vCPUs (AMD EPYC).", "r²SCAN single point in our DFT code, 5 runs (424 atoms): 369 to 841 s each on 32 vCPUs (AMD EPYC).", "r²SCAN band edges of a bulk crystal in our DFT code, 2 runs (2 atoms): 5 s each on 16 vCPUs (AMD EPYC).", "HSE06 band edges of a bulk crystal in our DFT code (2 atoms): 7 s on 16 vCPUs (AMD EPYC)."]}